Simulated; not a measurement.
{"formula": "Y10IrAl3", "space_group": "P6_3/mmc", "property": "a calculation that gave no result", "of": {"calculation": "a search for hops in a learned potential", "settings": {"ion": "Y", "by": "vacancy"}}, "method": {"name": "a search for hops in a learned potential, for the crystal as relaxed in r²SCAN", "program": "UPET 0.3.1, and the DFT code"}, "structure": {"cell": {"a": 9.643, "c": 9.621}, "sites": [["Y", "2a", 0, 0, 0], ["Y", "6h", 0.541, 0.082, 0.25], ["Y", "12k", 0.2074, 0.4148, 0.0597], ["Ir", "2c", "1/3", "2/3", 0.25], ["Al", "6h", 0.8871, 0.7742, 0.25]], "relaxed_in": "r²SCAN", "starting_structure": "a calculated one from the Materials Cloud three-dimensional crystals database, as copied in the data set Massive Atomic Diversity"}, "ground_state": {"method": "r²SCAN", "program": "dft", "energy_above_hull_meV_per_atom": 8, "magnetic_order": "none"}, "notes_on_the_results": {"notes": ["No barrier is given for Y by vacancies, since the lowest path that was found between Y's own sites needs a hop of 3.65 Å, while Al's lie 3.06 Å from them, so that a cycle of jumps through those, which isn't tried, may be lower. So DFT had no sound path to calculate. The search ran in the learned potential PET-MAD, in a supercell of 84 atoms that repeats every 13.6 Å, with the crystal's lattice held. The vacancy and its saddles were then relaxed again in a cell of 168 atoms (16.7 Å), whose energies are given. The vacancy is lowest at Y1. It is 0.62 eV higher at Y2 and 1.17 eV higher at Y3. Energies are counted from the vacancy's lowest form. The vacancy's lowest hops are one from Y1 to Y3, of 3.51 Å, with its saddle at 1.38 eV in the smaller cell; one from Y2 to Y2, of 3.63 Å along a, at 1.43 eV in the smaller cell; one from Y2 to Y3, of 3.65 Å, at 1.50 eV in the smaller cell; one from Y2 to Y3, of 3.54 Å, at 1.64 eV in the smaller cell. A saddle that is given only for the smaller cell couldn't be followed into the larger. Of 9 candidate hops, 5 were followed to a saddle, and 1 of those proved to be several hops in a row. As the potential relaxes them, without DFT, the hops that it followed to a saddle cross the crystal in all three directions at 1.50 eV, which fails a check and may be far off. That figure doesn't count as a value. Every barrier, place, length and energy here, but the perfect crystal's, comes from structures that the learned potential relaxed and DFT didn't. Within one search, any second potential only recalculates the energies, with no atom moved, and its figures aren't given here."]}, "run_times": {"this_calculation": ["The learned potential PET-MAD, relaxations and nudged elastic bands for a vacancy's hops, then single points of the smaller cell in PET-OMat (83 atoms, at least 5 paths, minima and saddles relaxed again with 167 atoms): 7.3 min on 16 vCPUs (AMD EPYC)."]}}